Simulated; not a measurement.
{"series": "Core levels after adsorption of compounds of Al on AlN(10-10), with one OH on each top Al and one H on each top N", "what_changes": "the ligands", "about": "These values are gathered from the members' own records, and the series may have further members that aren't given here. A pair of members is compared in the methods that have both. The methods disagree on it if two put it in opposite orders, each by more than any stated margin, and it's otherwise too close to tell if one is within that margin. Signs are counted likewise. A percentage is null where the mean size is within the margin. Agreement between methods doesn't show that they're right.", "quantities": [{"quantity": "Al 2p3/2 binding energy from the clean face's vacuum level, in eV", "methods_and_checks": ["Plane-wave PAW DFT in VASP 6.6.1, as the difference of total energies with and without a core hole, corrected on a surface for the hole's periodic images. Each functional takes the same structure, which r²SCAN+rVV10 in our DFT code relaxed, mostly from a learned potential's proposal. Each element's binding energies are tied to one measured line, so the functionals' agreement on their size shows little, and it's their changes between members that test them. The runs have a frozen core, and on our test molecules r²SCAN's 2p shifts of Al, Si, P and S were on average 6 to 7% larger than all-electron PySCF's, by up to 0.6 eV, and some metals' were off by as large a share or more. A small shift whose initial- and final-state parts nearly cancel can be off by a larger one. A member with unlike atoms of an element gives the sort that its note names. Unless the quantity names an element, that atom can be of another element from one member to the next, as the one that binds comes first. Outside metals each face has its own zero, its vacuum level, so a change of binding energy between faces includes that of their potentials, and spectra wouldn't show it as it stands. Members can differ in their site and coverage, and their own records have the known errors."], "members": [{"member": "AlCl3", "note": "2p3/2 of Al in AlCl3, bonded to 3 Cl, and to O of the surface; its sort is unchecked against measurements", "r²SCAN": 79.01, "HSE06": 78.95, "PBEsol": 78.76}, {"member": "AlMe2Cl", "note": "2p3/2 of Al in AlMe2Cl, bonded to 2 C and Cl, and to O of the surface; its sort is unchecked against measurements", "r²SCAN": 77.94, "HSE06": 77.89, "PBEsol": 77.78}, {"member": "AlMe3", "note": "2p3/2 of Al in AlMe3, bonded to 3 C, and to O of the surface; its sort is unchecked against measurements", "r²SCAN": 76.91, "HSE06": 76.84, "PBEsol": 76.79}], "agreement": {"margin": 0.1, "all methods": {"on_each_member's_sign": {"agree": 3, "disagree": 0}, "on_each_pair's_order": {"agree": 3, "disagree": 0}}, "HSE06 against r²SCAN": {"on_each_member's_sign": {"agree": 3, "disagree": 0}, "on_each_pair's_order": {"agree": 3, "disagree": 0}, "mean_difference": -0.06, "mean_absolute_difference_as_percent_of_the_mean_size": 0.1, "mean_absolute_difference_in_changes_between_members_as_percent_of_their_mean_size": 1.0}, "PBEsol against r²SCAN": {"on_each_member's_sign": {"agree": 3, "disagree": 0}, "on_each_pair's_order": {"agree": 3, "disagree": 0}, "mean_difference": -0.177, "mean_absolute_difference_as_percent_of_the_mean_size": 0.2, "mean_absolute_difference_in_changes_between_members_as_percent_of_their_mean_size": 6.2}}}, {"quantity": "shift of the named atom's line from the free molecule's, in eV", "methods_and_checks": ["Plane-wave PAW DFT in VASP 6.6.1, as the difference of total energies with and without a core hole, corrected on a surface for the hole's periodic images. Each functional takes the same structure, which r²SCAN+rVV10 in our DFT code relaxed, mostly from a learned potential's proposal. Each element's binding energies are tied to one measured line, so the functionals' agreement on their size shows little, and it's their changes between members that test them. The runs have a frozen core, and on our test molecules r²SCAN's 2p shifts of Al, Si, P and S were on average 6 to 7% larger than all-electron PySCF's, by up to 0.6 eV, and some metals' were off by as large a share or more. A small shift whose initial- and final-state parts nearly cancel can be off by a larger one. A member with unlike atoms of an element gives the sort that its note names. Unless the quantity names an element, that atom can be of another element from one member to the next, as the one that binds comes first. Outside metals each face has its own zero, its vacuum level, so a change of binding energy between faces includes that of their potentials, and spectra wouldn't show it as it stands. Members can differ in their site and coverage, and their own records have the known errors."], "members": [{"member": "AlCl3", "note": "2p3/2 of Al in AlCl3, bonded to 3 Cl, and to O of the surface; counted from free AlCl3's Al bonded to 3 Cl; its sort is unchecked against measurements", "r²SCAN": -3.63, "HSE06": -3.69, "PBEsol": -3.65}, {"member": "AlMe2Cl", "note": "2p3/2 of Al in AlMe2Cl, bonded to 2 C and Cl, and to O of the surface; counted from free AlMe2Cl's Al bonded to 2 C and Cl; its sort is unchecked against measurements", "r²SCAN": -2.51, "HSE06": -2.54, "PBEsol": -2.58}, {"member": "AlMe3", "note": "2p3/2 of Al in AlMe3, bonded to 3 C, and to O of the surface; counted from free AlMe3's Al bonded to 3 C; its sort is unchecked against measurements", "r²SCAN": -2.43, "HSE06": -2.46, "PBEsol": -2.53}], "agreement": {"margin": 0.1, "all methods": {"on_each_member's_sign": {"agree": 3, "disagree": 0}, "on_each_pair's_order": {"agree": 2, "disagree": 0, "too_close_to_tell": 1}}, "HSE06 against r²SCAN": {"on_each_member's_sign": {"agree": 3, "disagree": 0}, "on_each_pair's_order": {"agree": 2, "disagree": 0, "too_close_to_tell": 1}, "mean_difference": -0.04, "mean_absolute_difference_as_percent_of_the_mean_size": 1.4, "mean_absolute_difference_in_changes_between_members_as_percent_of_their_mean_size": 2.5}, "PBEsol against r²SCAN": {"on_each_member's_sign": {"agree": 3, "disagree": 0}, "on_each_pair's_order": {"agree": 2, "disagree": 0, "too_close_to_tell": 1}, "mean_difference": -0.0633, "mean_absolute_difference_as_percent_of_the_mean_size": 2.2, "mean_absolute_difference_in_changes_between_members_as_percent_of_their_mean_size": 6.7}}}, {"quantity": "Cl 2p3/2 binding energy from the clean face's vacuum level, in eV", "methods_and_checks": ["Plane-wave PAW DFT in VASP 6.6.1, as the difference of total energies with and without a core hole, corrected on a surface for the hole's periodic images. Each functional takes the same structure, which r²SCAN+rVV10 in our DFT code relaxed, mostly from a learned potential's proposal. Each element's binding energies are tied to one measured line, so the functionals' agreement on their size shows little, and it's their changes between members that test them. The runs have a frozen core, and on our test molecules r²SCAN's 2p shifts of Al, Si, P and S were on average 6 to 7% larger than all-electron PySCF's, by up to 0.6 eV, and some metals' were off by as large a share or more. A small shift whose initial- and final-state parts nearly cancel can be off by a larger one. A member with unlike atoms of an element gives the sort that its note names. Unless the quantity names an element, that atom can be of another element from one member to the next, as the one that binds comes first. Outside metals each face has its own zero, its vacuum level, so a change of binding energy between faces includes that of their potentials, and spectra wouldn't show it as it stands. Members can differ in their site and coverage, and their own records have the known errors."], "members": [{"member": "AlCl3", "note": "2p3/2 of Cl in AlCl3, bonded to Al; its sort is unchecked against measurements", "r²SCAN": 203.59, "HSE06": 203.57, "PBEsol": 203.58}, {"member": "AlMe2Cl", "note": "2p3/2 of Cl in AlMe2Cl, bonded to Al; its sort is unchecked against measurements", "r²SCAN": 203.45, "HSE06": 203.42, "PBEsol": 203.43}], "agreement": {"margin": 0.1, "all methods": {"on_each_member's_sign": {"agree": 2, "disagree": 0}, "on_each_pair's_order": {"agree": 1, "disagree": 0}}, "HSE06 against r²SCAN": {"on_each_member's_sign": {"agree": 2, "disagree": 0}, "on_each_pair's_order": {"agree": 1, "disagree": 0}, "mean_difference": -0.025, "mean_absolute_difference_as_percent_of_the_mean_size": 0.0, "mean_absolute_difference_in_changes_between_members_as_percent_of_their_mean_size": 7.1}, "PBEsol against r²SCAN": {"on_each_member's_sign": {"agree": 2, "disagree": 0}, "on_each_pair's_order": {"agree": 1, "disagree": 0}, "mean_difference": -0.015, "mean_absolute_difference_as_percent_of_the_mean_size": 0.0, "mean_absolute_difference_in_changes_between_members_as_percent_of_their_mean_size": 7.1}}}, {"quantity": "C 1s binding energy from the clean face's vacuum level, in eV", "methods_and_checks": ["Plane-wave PAW DFT in VASP 6.6.1, as the difference of total energies with and without a core hole, corrected on a surface for the hole's periodic images. Each functional takes the same structure, which r²SCAN+rVV10 in our DFT code relaxed, mostly from a learned potential's proposal. Each element's binding energies are tied to one measured line, so the functionals' agreement on their size shows little, and it's their changes between members that test them. The runs have a frozen core, and on our test molecules r²SCAN's 2p shifts of Al, Si, P and S were on average 6 to 7% larger than all-electron PySCF's, by up to 0.6 eV, and some metals' were off by as large a share or more. A small shift whose initial- and final-state parts nearly cancel can be off by a larger one. A member with unlike atoms of an element gives the sort that its note names. Unless the quantity names an element, that atom can be of another element from one member to the next, as the one that binds comes first. Outside metals each face has its own zero, its vacuum level, so a change of binding energy between faces includes that of their potentials, and spectra wouldn't show it as it stands. Members can differ in their site and coverage, and their own records have the known errors."], "members": [{"member": "AlMe2Cl", "note": "1s of C in AlMe2Cl, bonded to 3 H and Al; its sort is unchecked against measurements", "r²SCAN": 287.84, "HSE06": 287.88, "PBEsol": 287.9}, {"member": "AlMe3", "note": "1s of C in AlMe3, bonded to 3 H and Al; its sort is unchecked against measurements", "r²SCAN": 287.48, "HSE06": 287.51, "PBEsol": 287.51}], "agreement": {"margin": 0.1, "all methods": {"on_each_member's_sign": {"agree": 2, "disagree": 0}, "on_each_pair's_order": {"agree": 1, "disagree": 0}}, "HSE06 against r²SCAN": {"on_each_member's_sign": {"agree": 2, "disagree": 0}, "on_each_pair's_order": {"agree": 1, "disagree": 0}, "mean_difference": 0.035, "mean_absolute_difference_as_percent_of_the_mean_size": 0.0, "mean_absolute_difference_in_changes_between_members_as_percent_of_their_mean_size": 2.8}, "PBEsol against r²SCAN": {"on_each_member's_sign": {"agree": 2, "disagree": 0}, "on_each_pair's_order": {"agree": 1, "disagree": 0}, "mean_difference": 0.045, "mean_absolute_difference_as_percent_of_the_mean_size": 0.0, "mean_absolute_difference_in_changes_between_members_as_percent_of_their_mean_size": 8.3}}}]}